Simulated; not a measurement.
{"formula": "MgHg3Te4", "space_group": "Pmn2_1", "property": "piezoelectric response", "method": {"name": "r²SCAN+rVV10, from the Berry phases and stresses of strained cells, the Born charges and the vibrations at Γ, at 0 K, with the response to a field in r²SCAN", "program": "dft", "known_error": "In our tests of r²SCAN on three crystals like wurtzite, d₃₃ was 2 to 20% from the measured one, and a soft crystal's coefficients, or those whose electrons' and atoms' parts largely cancel, can be much further off."}, "notes": ["The coefficients are the independent ones of one domain, in Voigt's notation, with x along a and y in the plane of a and b. e is for a held strain, and d for a free crystal. Both change sign in the inverted crystal.", "The remaining notes are on the crystal's structure and ground state.", "The ground state's band edges weren't searched for again with spin–orbit coupling, so its gap with that may be too wide. The ground state's two gaps alone don't show whether spin–orbit coupling has inverted the bands.", "With spin–orbit coupling a gap in r²SCAN+rVV10 is usually too narrow, unless the bands are inverted, so it needn't be nearer the real one than the gap without."], "caution": "Some of these results are doubtful; see the notes after them.", "structure": {"cell": {"a": 9.175, "b": 7.948, "c": 7.549}, "sites": [["Mg", "2a", 0, 0.1667, 0], ["Hg", "2a", 0, 0.834, 0.5015], ["Hg", "4b", 0.2501, 0.6662, 0.0017], ["Te", "2a", 0, 0.1676, 0.3693], ["Te", "2a", 0, 0.8371, 0.8761], ["Te", "4b", 0.2475, 0.3315, 0.8764]], "relaxed_in": "r²SCAN+rVV10", "starting_structure": "a calculated one from the Alexandria database"}, "values": {"largest_longitudinal_e_C_per_m2": 0.1, "largest_longitudinal_d_pC_per_N": 3.3, "largest_shear_d_pC_per_N": 7.6, "size_of_hydrostatic_d_pC_per_N": 1.5, "largest_longitudinal_g_mV_m_per_N": 23.8, "largest_thickness_coupling_k2_percent": 0.1, "largest_shear_thickness_coupling_k2_percent": 0.4, "largest_clamped_film_e31f_C_per_m2": 0.15, "largest_harvesting_figure_GPa": 0.15, "e_C_per_m2": {"e15": -0.08, "e24": -0.08, "e31": -0.12, "e32": -0.12, "e33": 0.07}, "d_pC_per_N": {"d15": -7.5, "d24": -7.6, "d31": -1.9, "d32": -2.1, "d33": 2.6}, "elastic_constants_GPa": {"C11": 58.8, "C12": 35.8, "C13": 28.5, "C22": 58.7, "C23": 28.4, "C33": 72.0, "C44": 10.5, "C55": 10.5, "C66": 11.2}}, "ground_state": {"method": "r²SCAN+rVV10", "program": "dft", "energy_above_hull_meV_per_atom": 18, "magnetic_order": "none"}, "notes_on_the_results": {"notes": ["The longitudinal e is largest in size along (x, y, z) = (0.00, 0.86, 0.52), at −0.10 C/m². Of that, +0.35 comes from the electrons with the atoms held, and −0.45 from the atoms' shifts.", "A plate's most nearly longitudinal thickness vibration has a coupling k² of up to 0.1%, with the plate's normal along (x, y, z) = (0.00, 0.86, 0.52). Along it, the static permittivity with the cell held is 15.8, and the stiffness against stretching is 56 GPa. A shear thickness vibration's k² is up to 0.4%, with the normal along b. Its motion is along (x, y, z) = (0.00, 0.00, 1.00), with an e of 0.08 C/m² in size and a stiffness at zero field of 10.5 GPa. The static permittivity along that normal is 15.6.", "In a film that its substrate holds in the plane, the transverse coefficient e₃₁,f, which is the charge on its faces for a stretch in the plane, is up to 0.15 C/m² in size, with the film's normal along c. With that normal, e₃₁,f is −0.15 C/m² for a stretch along (x, y, z) = (0.00, 1.00, 0.00), against −0.14 for one across that. Of the −0.15, +0.74 comes from the electrons with the atoms held, and −0.89 from the atoms' shifts. The harvesting figure e₃₁,f²/ε is up to 0.15 GPa, with the normal along c, where the film's relative permittivity is 16.3.", "In size, the largest longitudinal d is 3.3 pC/N, along (x, y, z) = (0.00, 0.86, 0.52). The largest voltage coefficient g of a plate with electrodes on its faces, which is d over the free crystal's permittivity, both along its normal, is 23.8 mV m/N, along (x, y, z) = (0.00, 0.86, 0.51). The largest shear coefficient of any cut is 7.6 pC/N in size, with the field along b, and the shear in a plane that contains the field. The hydrostatic coefficient, which is the polarisation that an equal pressure on all sides gives, is 1.5 pC/N in size. For a field along the polar axis, in whichever sense gives the larger result, the least of the three principal strain coefficients is −2.1 pC/N.", "The electrons' and the atoms' parts largely cancel, so e and the figures that follow from it are rough.", "The lowest vibration at Γ, at 16 cm⁻¹, is too near zero to tell whether the crystal would distort.", "Spin–orbit coupling more than halves the gap in r²SCAN+rVV10, so these values, which leave it out, may be far off.", "The remaining notes are on the crystal's structure and ground state.", "In r²SCAN+rVV10, a gap as narrow as this crystal's is often half the real one, or less."]}, "run_times": {"this_property": ["r²SCAN+rVV10 finite-difference Γ-point phonons with their ground state (16 atoms, 72 k-points): 14 min on 16 vCPUs (Intel Xeon).", "r²SCAN DFPT permittivity and Born charges with their ground state (16 atoms, 72 k-points, further k-points of its own for the field's response): 2.7 min on 16 vCPUs (AMD EPYC).", "r²SCAN+rVV10 single point with Berry-phase polarisation, 7 runs (16 atoms, 180 k-points): 38 s to 2.3 min each on 16 vCPUs, summing to 9.1 min.", "Together these used 6.9 vCPU-hours."]}}